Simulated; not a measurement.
{"formula": "C7H4ClFO", "space_group": "P2_1/c", "property": "relaxed structure and formation energy", "method": {"name": "r²SCAN+rVV10", "program": "dft", "known_error": "On molecular and organic crystals with hydrogen in our tests, none with a Hubbard U, it put 14 formation energies 0.1 eV per atom below their measured enthalpies, and made volumes 5% too small, on average. Its competing phases and elements may have used any of our builds. Put on one zero, their energies agreed within 0.13 meV per atom in nine of ten, but about one magnetic run in fifty ended in another state."}, "notes": ["The hull is built from a list of measured and predicted phases of these elements, in the same method. Most of those were relaxed by a learned potential and then loosely by DFT, which in a few left the potential's cell as it was.", "The formation energy leaves out zero-point energy, which matters with so much hydrogen.", "The cohesive energy is relative to free atoms, and not to free molecules.", "An organic compound can lie far above the hull and still keep, since its bonds change only over high barriers.", "The groups are judged by their atoms' distances, and leave out bonds to metals.", "A label such as C1 counts that element's sites, in the structure's order.", "The formation energy is relative to graphite, H₂ molecules, O₂ molecules, Cl₂ molecules and F₂ molecules.", "Our list of phases has no other structure of this formula, so none was compared.", "In a crystal of molecules, the gap in r²SCAN+rVV10 was typically 35 to 45% narrower than by G₀W₀ in our tests."], "values": {"formation_energy_eV_per_atom": -0.319, "energy_above_hull_meV_per_atom": 266, "cohesive_energy_eV_per_atom": 5.2, "band_gap_eV": 3.35, "gap_is_direct": false, "least_direct_gap_eV": 3.39, "density_g_per_cm3": 1.68, "volume_Å3_per_atom": 11.21, "magnetic_order": "none", "covalent_groups_of_non_metals_per_formula_unit": {"C7H4ClFO": 1}, "dimensions_of_bonding": 0, "is_polar": false, "nearest_neighbours_Å": {"C–H": 1.08, "C–O": 1.19, "C–F": 1.35, "C–C": 1.38, "C–Cl": 1.81}, "neighbours": {"C1, C2, C5 and C7": "1 H at 1.08 Å and 2 C at 1.38 to 1.40 Å (C–C–C 118 to 120°)", "C3": "1 F at 1.35 Å and 2 C at 1.38 and 1.39 Å", "C4": "3 C (2 at 1.40 and 1 at 1.46 Å)", "C6": "1 O at 1.19 Å, 1 C at 1.46 Å (O–C–C 127°) and 1 Cl at 1.81 Å", "H1, H2, H3 and H4": "1 C at 1.08 Å", "O": "1 C at 1.19 Å", "Cl": "1 C at 1.81 Å", "F": "1 C at 1.35 Å"}, "lowest_mixture_of_other_formulas": [{"formula": "C", "share_of_atoms": 0.5}, {"formula": "(H3O)Cl", "space_group": "R3m", "share_of_atoms": 0.357, "formation_energy_eV_per_atom": -0.969, "structure_is_from": "the Materials Project"}, {"formula": "HF", "space_group": "Cmc2_1", "share_of_atoms": 0.143, "formation_energy_eV_per_atom": -1.678, "structure_is_from": "our own calculations"}], "energy_above_that_mixture_meV_per_atom": 266}, "structure": {"cell": {"a": 9.507, "b": 9.037, "c": 7.337, "beta": 95.43}, "sites": [["C", "4e", 0.0839, 0.2359, 0.3754], ["C", "4e", 0.1426, 0.1277, 0.9227], ["C", "4e", 0.1614, 0.1105, 0.4268], ["C", "4e", 0.275, 0.1193, 0.023], ["C", "4e", 0.2926, 0.1142, 0.5265], ["C", "4e", 0.3426, 0.5202, 0.5815], ["C", "4e", 0.349, 0.249, 0.0759], ["H", "4e", 0.0186, 0.7262, 0.2014], ["H", "4e", 0.0856, 0.0278, 0.8818], ["H", "4e", 0.3485, 0.0126, 0.5641], ["H", "4e", 0.4507, 0.2419, 0.1551], ["O", "4e", 0.4435, 0.5356, 0.6895], ["Cl", "4e", 0.2626, 0.6844, 0.4742], ["F", "4e", 0.107, 0.5222, 0.8746]], "relaxed_in": "r²SCAN+rVV10", "before_relaxation": {"source": "a measured one from the Crystallography Open Database", "space_group": "P2_1/c", "cell": {"a": 9.721, "b": 9.113, "c": 7.518, "beta": 96.73}, "sites": [["C", "4e", 0.0874, 0.2374, 0.3746], ["C", "4e", 0.1448, 0.1273, 0.9225], ["C", "4e", 0.1629, 0.1139, 0.4264], ["C", "4e", 0.2751, 0.119, 0.0233], ["C", "4e", 0.2922, 0.1167, 0.5267], ["C", "4e", 0.342, 0.5206, 0.5823], ["C", "4e", 0.3473, 0.2473, 0.0756], ["H", "4e", 0.002, 0.727, 0.199], ["H", "4e", 0.0978, 0.049, 0.888], ["H", "4e", 0.343, 0.025, 0.563], ["H", "4e", 0.438, 0.239, 0.147], ["O", "4e", 0.4424, 0.5354, 0.6875], ["Cl", "4e", 0.262, 0.6828, 0.4808], ["F", "4e", 0.1088, 0.5193, 0.8749]]}}, "measured": ["Measured at 90 K: a = 9.721 Å, b = 9.113 Å, c = 7.518 Å and β = 96.73° (Crystal Growth & Design, 2012; COD 4506087). The relaxed volume is 5.1% smaller. In the measured cell, the relaxed fractional coordinates put every atom but H within 0.06 Å of its measured place, and every H within 0.23 Å. A measured place of H is often rough, above all where it was found with X-rays, which hardly see H and put it too near the atom that it is bonded to."], "notes_on_the_results": {"notes": ["DFT reaches this structure both by itself and after a learned potential has taken the relaxation's first steps. No distortion of lower symmetry was looked for, except any that an order of spins or orbitals brings, so the crystal may be unstable against one.", "Its volume ends 5% smaller than in the measured structure from which it began. The calculation leaves out thermal and zero-point expansion.", "The strongest bonds, judged by their lengths, form separate C₇H₄OClF groups, and the shortest contact between those is H–O at 2.48 Å. Between atoms other than H it is F–F at 2.90 Å.", "No moments survive from a start with parallel spins.", "The band gap is indirect, from Γ to the zone-boundary point k = (0.5, 0, 0). The least direct gap lies at a point near k = (0.5, 0.33, 0). Here k is in the reciprocal axes of the conventional cell."]}, "run_times": {"relaxation_and_ground_state": ["The learned potential PET-MAD, first guess at the structure, which DFT may not use (56 atoms): 26 s on 4 vCPUs (AMD EPYC).", "r²SCAN+rVV10 single point, 2 runs (56 atoms, spin-polarised): 11 s (16 k-points) and 12 s (18 k-points) on 16 vCPUs (AMD EPYC).", "r²SCAN+rVV10 relaxation, 5 runs (56 atoms): from 9 s (16 k-points, 2 steps) to 24 s (18 k-points, 14 steps) on 16 vCPUs (AMD EPYC), summing to 87 s.", "r²SCAN+rVV10 single point with band energies, 2 runs (56 atoms, 16 k-points): 17 s (bands at 44 k-points) and 20 s (bands at 68 k-points) on 16 vCPUs (AMD EPYC).", "Together these used 41 vCPU-minutes."]}}